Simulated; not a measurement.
{"formula": "CePd2In4", "space_group": "Pnma", "property": "magnetic ground state among collinear orders", "method": {"name": "r²SCAN", "program": "dft", "known_error": "On compounds of Ce, Yb and the actinides in our tests, it told rightly whether a magnet has a net moment or is an antiferromagnet in 29 of 41, and gave moments to 30 of 43 that have no magnetic order. Its competing phases and elements may have used any of our builds. Put on one zero, their energies agreed within 0.13 meV per atom in nine of ten, but about one magnetic run in fifty ended in another state."}, "notes": ["The moments are spins alone, and a site's is that within a sphere whose radius is about 0.4 of its atom's shortest bond.", "r²SCAN leaves the 4f electron of trivalent Ce at the Fermi level, which can make an insulator a metal. A partly filled 4f shell has several states in r²SCAN, and a calculation can end in one that is up to 0.1 eV per atom above the lowest.", "r²SCAN can give a metal moments that are too large, or that the real one lacks, and can choose the wrong order.", "The moment on Ce is the spin alone, without the orbital moment, which opposes the spin and is usually larger."], "caution": "Some of these results are doubtful; see the notes after them.", "structure": {"cell": {"a": 18.555, "b": 4.618, "c": 7.159}, "sites": [["Ce", "4c", 0.139, 0.25, 0.0212], ["Pd", "4c", 0.2168, 0.25, 0.5325], ["Pd", "4c", 0.4616, 0.25, 0.7448], ["In", "4c", 0.071, 0.25, 0.495], ["In", "4c", 0.3067, 0.25, 0.233], ["In", "4c", 0.3148, 0.25, 0.8233], ["In", "4c", 0.465, 0.25, 0.343]], "relaxed_in": "r²SCAN", "starting_structure": "a calculated one from the Materials Project"}, "values": {"magnetic_order": "antiferromagnetic", "kind_of_order_is_decided_in_this_method": true, "net_moment_μB_per_formula_unit": 0.0, "site_moments_μB": {"Ce": [1.01, -1.01]}, "list_of_orders": [{"order": "the ground state's order (spins opposed in all of the Ce–Ce pairs at 4.61 Å, half at 5.65 Å, half at 5.93 Å and none at 7.18 Å)", "energy_meV_per_magnetic_atom": -5.0}, {"order": "spins opposed in all of the Ce–Ce pairs at 4.61 Å, half at 5.65 Å, half at 5.93 Å and all at 7.18 Å", "energy_meV_per_magnetic_atom": -4.2}, {"order": "spins opposed in none of the Ce–Ce pairs at 4.61 Å, all at 5.65 Å, all at 5.93 Å and none at 7.18 Å", "energy_meV_per_magnetic_atom": -1.7}, {"order": "spins opposed in none of the Ce–Ce pairs at 4.61 Å, none at 5.65 Å, all at 5.93 Å and none at 7.18 Å", "energy_meV_per_magnetic_atom": -0.7}, {"order": "parallel spins", "energy_meV_per_magnetic_atom": 0}]}, "ground_state": {"method": "r²SCAN", "program": "dft", "energy_above_hull_meV_per_atom": 0}, "notes_on_the_results": {"notes": ["By their coarse meshes of k-points, the list's energies can be several meV off.", "Spins are opposed in all of the Ce–Ce pairs at 4.62 Å and in half at 5.66 Å. The spins form (010) layers 2.3 Å apart, two up and two down.", "This is the lowest state found from ten collinear starts. The list's distances and energies, per Ce, are from rougher runs with fewer k-points, on the structure relaxed from parallel spins. With the two compared states relaxed and with the full k-points, this state lies 4.4 meV per Ce below parallel spins. The list leaves out further states, from −0.6 up."]}}